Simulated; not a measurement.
{"formula": "Li2MoO4", "space_group": "R-3", "property": "the electronic and static permittivities, Born charges and optical vibrations at Γ", "method": {"name": "the dielectric response, starting from the crystal as relaxed in PBE+U (U = 4.38 eV on Mo)", "program": "our DFT code", "run_in": "PBE+U", "as_run": ["Our DFT code calculated the response to a field and the vibrations at Γ by perturbation theory in PBE+U, for the relaxed crystal."], "by_quantity": ["birefringence: PBE+U, of the electrons alone, at long wavelengths; in size", "refractive index: PBE+U, of the electrons alone, at long wavelengths"], "in_general": "Perturbation theory gives the electronic permittivity and, except in most magnets, the Born charges. Where it can't take the ground state's functional, another stands in. Harmonic vibrations give the ions' part. Against measurements, r²SCAN's electronic permittivity was typically 5% off (HSE06's 2%), at worst 31% high or 66% low, and the top frequency 3%. Across 120 crystals, r²SCAN's static permittivity was typically 4% off below 20, and 21% above. Our DFT code gives the electrons' response and force constants. A repeat uses VASP. Our own scripts take slopes where runs give only forces or Berry phases, impose symmetry and sum rules, find the modes, and apply Gonze and Lee's formulas."}, "notes": ["Our DFT code calculated the response to a field and the vibrations at Γ by perturbation theory in PBE+U, for the relaxed crystal."], "structure": {"cell": {"a": 14.522, "c": 9.677}, "sites": [["Li", "18f", 0.0173, 0.2107, 0.4142], ["Li", "18f", 0.0201, 0.2125, 0.085], ["Mo", "18f", 0.0166, 0.2124, 0.7497], ["O", "18f", 0.0013, 0.3265, 0.7487], ["O", "18f", 0.0843, 0.2107, 0.5972], ["O", "18f", 0.0855, 0.212, 0.902], ["O", "18f", 0.0976, 0.2101, 0.2496]], "relaxed_in": "PBE+U (U = 4.38 eV on Mo)", "starting_structure": "a measured one from the Crystallography Open Database"}, "values": {"electronic_permittivity": 2.83, "static_permittivity": 5.6, "refractive_index": 1.683, "birefringence": 0.006, "lowest_optical_vibration_at_Γ_in_cm⁻¹": 58, "highest_vibration_at_Γ_without_the_longitudinal_shift_in_cm⁻¹": 895, "highest_vibration_at_Γ_with_the_longitudinal_shift_in_cm⁻¹": 906}, "notes_on_the_results": {"notes": ["Electronic permittivity ε∞, with the ions held: 2.83 in the plane of a and b and 2.85 along c, with a mean of 2.83. Well below the gap and above the vibrations, the mean gives a refractive index of 1.683, and the birefringence is 0.006, with the higher index for a field along c.", "Born charges in e, as means over directions, with their range over an element's sites: Li +1.18 to +1.19, Mo +3.54, O −1.50 to −1.45.", "Static permittivity, with the ions free and the cell held: 5.46 in the plane of a and b and 5.82 along c, with a mean of 5.58. Of the 2.75 that the ions add to the mean, 0.61 comes from the vibration at 399 cm⁻¹ (kinetic energy 61% Li and 38% O) and 0.36 from that at 808 cm⁻¹ (79% O and 20% Mo). The lowest vibration that adds 0.1 or more is at 299 cm⁻¹ (69% O and 23% Li), and adds 0.17. The polar vibrations' mean frequency, weighted by what each adds and taken over inverse squares, is 392 cm⁻¹. That leaves out those under 181 cm⁻¹, which together add only 0.09.", "Optical vibrations at Γ, without the longitudinal shift, run from 58 to 895 cm⁻¹, and number 123. The lowest one's kinetic energy is 50% Mo and 45% O, and the highest one's 98% O. With the field that a long polar wave brings, the highest frequency in any direction is 906 cm⁻¹, and that vibration's kinetic energy is 81% O and 17% Mo."]}, "run_times": {"this_calculation": ["Our DFT code, PBE+U DFPT Γ-point phonons, permittivity and Born charges with their ground state (42 atoms, 3×3×3 k-mesh): 31 min on 16 vCPUs (Intel Xeon)."]}}